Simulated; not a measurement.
{"formula": "ZrTa3Co2", "space_group": "Fmm2", "property": "Bader charges", "method": {"name": "r²SCAN, with Bader's analysis of the density", "program": "our DFT code", "known_error": "In our tests on over 100 crystals, our DFT code's and VASP's mean charges of an element differed by 0.01 e in the median, and by about 0.3 e at most, in perchlorates, where our DFT code's match a calculation with all the electrons."}, "notes": ["Sites are numbered by element in the order of the structure's list, and are given only where an element's atoms differ by 0.05 e or more.", "A Bader charge is not an oxidation state: in a salt it's usually smaller, and in an alloy it also counts how the atoms share the space.", "Our own script averages the atoms' charges, and gives any maximum of the density on a bond between two like atoms of a non-metal or metalloid to those atoms.", "Electrons between the atoms, as in an electride, count as an atom's unless the density has a maximum there.", "The values leave out spin–orbit coupling.", "The remaining notes are on the crystal's structure and ground state.", "r²SCAN puts the magnetic metals Cr, Fe and Co too low in energy beside many of their compounds, so one that has been made can seem unstable, most of all where that element is among its competing phases."], "structure": {"cell": {"a": 5.081, "b": 8.789, "c": 8.538}, "sites": [["Zr", "4a", 0, 0, 0], ["Ta", "4a", 0, 0, 0.3278], ["Ta", "8c", 0, 0.1616, 0.6597], ["Co", "8b", 0.25, 0.25, 0.4079]], "relaxed_in": "r²SCAN", "starting_structure": "a calculated one from the Open Quantum Materials Database"}, "values": {"mean_charges_e": {"Zr": 1.24, "Ta": 0.48, "Co": -1.34}, "charges_of_unlike_sites_e": {"Ta1": 0.39, "Ta2": 0.53}, "mean_basin_volumes_Å3": {"Zr": 13.9, "Ta": 17.2, "Co": 14.9}}, "ground_state": {"method": "r²SCAN", "program": "our DFT code", "energy_above_hull_meV_per_atom": 64, "magnetic_order": "none"}, "run_times": {"this_property": ["Our DFT code, r²SCAN single point with Bader charges (6 atoms, 10×10×10 k-mesh): 47 s on 4 vCPUs (AMD EPYC)."]}}